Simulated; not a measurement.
{"formula": "Ag2FeGeSe4", "space_group": "Pmn2_1", "property": "surface energy and band edges", "of": {"face": "(1 1 0)", "termination": "Fe, with Se at 0.11 Å beneath it as cut"}, "method": {"name": "r²SCAN on a slab, with HSE06 for the band edges that are marked so", "program": "dft", "known_error": "Magnets with a gap are untested, and on ten faces of other crystals ionisation energies were on average 0.8 eV too low in r²SCAN and 0.4 eV off in HSE06, and up to 1.7 and 1.1 too low."}, "notes": ["The slab was started in the crystal's magnetic order, and no other was tried at the face.", "The moments are sizes, for each element's outermost atoms, however deep those lie. Each is within a sphere whose radius is about 0.4 of its atom's shortest bond, so a change in that bond at the face changes the value by that alone.", "The cut breaks 5.4 Ag–Se (2.64 to 2.67 Å) and 2.7 Fe–Se (2.46 Å) bonds per nm², for the two new faces together.", "The slab's atoms weren't shaken in DFT, so any distortion that orders the orbitals at the face may have been missed. In our tests with a U on six faces whose ions have a choice of orbitals, shaking lowered two surface energies, by 12 and 23%.", "The slab is bare and stoichiometric. A learned potential (PET-OMat) chose its cut and starting positions, from which r²SCAN relaxed it, with its middle held. A reconstruction may have been missed.", "The remaining notes are on the crystal's structure and ground state.", "r²SCAN can choose the wrong magnetic order, or give one to a crystal that really has none."], "caution": "Some of these results are doubtful; see the notes after them.", "values": {"surface_energy_J_per_m2": 0.25, "ionisation_energy_eV": 5.23, "electron_affinity_eV": 4.66, "ionisation_energy_hse06_eV": 5.78, "electron_affinity_hse06_eV": 4.47, "gap_at_face_eV": 0.56, "tensile_surface_stress_averaged_over_directions_N_per_m": -0.1, "outer_atoms_move_out_from_slab_middle_A": {"Fe": -0.93}, "moment_within_spheres_of_topmost_atoms_μB": {"Fe": 3.32}, "their_moment_within_spheres_in_the_crystal_μB": {"Fe": 3.3}}, "structure": {"cell": {"a": 7.962, "b": 7.293, "c": 6.824}, "sites": [["Ag", "4b", 0.2431, 0.1775, 0], ["Fe", "2a", 0, 0.3468, 0.4731], ["Ge", "2a", 0, 0.6626, 0.9816], ["Se", "2a", 0, 0.3674, 0.8316], ["Se", "2a", 0, 0.6487, 0.3323], ["Se", "4b", 0.2526, 0.1713, 0.3828]], "relaxed_in": "r²SCAN", "starting_structure": "a calculated one from the Materials Cloud three-dimensional crystals database, as copied in the data set Massive Atomic Diversity", "slab": {"atoms": 64, "thickness_A": 21.5, "surface_cell": {"a": 6.82, "b": 10.8, "gamma": 90.0}}}, "ground_state": {"method": "r²SCAN", "program": "dft", "energy_above_hull_meV_per_atom": 19, "magnetic_order": "antiferromagnetic"}, "notes_on_the_results": {"notes": ["Relaxing moves Fe atoms by up to 1.0 Å, so the values are of a face that has rearranged, and may no longer end as it was cut.", "Another cut of this face, which the learned potential puts about as low or lower, wasn't calculated to the end or failed a check.", "The remaining notes are on the crystal's structure and ground state.", "Without a U, the gap in r²SCAN of a compound with moments on an open d shell can be several times too narrow."]}, "run_times": {"this_property": ["The learned potential PET-OMat, first guess at the structure, which DFT may not use (32 atoms): 8 s on 4 vCPUs (Intel Xeon).", "The learned potential PET-OMat, screening and relaxations of candidate slabs, 3 runs (at most 96 atoms): from 52 s (1 face) to 6.2 min (9 faces) on 16 vCPUs, summing to 8.5 min.", "r²SCAN relaxation in a fixed cell, 10 runs (spin-polarised, cell with vacuum): from 1.9 min (64 atoms, 8 k-points, 5 steps) to 16 min (96 atoms, 18 k-points, 7 steps) on 16 vCPUs (AMD EPYC), summing to 65 min.", "r²SCAN single point, 16 runs (spin-polarised): from 40 s (32 atoms, 6 k-points, cell with vacuum) to 18 min (96 atoms, 32 k-points, cell with vacuum) on 16 vCPUs (AMD EPYC), summing to 68 min.", "r²SCAN single point with band energies, 4 runs (spin-polarised): from 14 s (32 atoms, 12 k-points, bands at 1 k-point) to 7.7 min (96 atoms, 10 k-points, bands at 14 k-points, cell with vacuum) on 16 vCPUs (AMD EPYC), summing to 14 min.", "HSE06 single point with band energies (32 atoms, 8 k-points, bands at 2 k-points, spin-polarised): 3.3 min on 32 vCPUs (AMD EPYC).", "HSE06 single point, 2 runs (64 atoms, 6 k-points, spin-polarised, cell with vacuum): 17 min each on 32 vCPUs (Intel Xeon).", "HSE06 single point, 2 runs (32 atoms, 6 k-points, spin-polarised, cell with vacuum): 5.7 to 7.3 min each on 16 vCPUs (AMD EPYC).", "Together these used 65 vCPU-hours.", "These runs were for 4 cuts of its faces together."]}}